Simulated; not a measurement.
{"formula": "ZrNb(PO4)3", "space_group": "R3c", "property": "relaxed structure and formation energy", "method": {"name": "r²SCAN", "program": "dft", "known_error": "On oxides and halides in our tests, it missed measured formation enthalpies by 0.07 eV per atom and volumes by 1% on average. Its competing phases and elements may have used any of our builds. Put on one zero, their energies agreed within 0.13 meV per atom in nine of ten, but about one magnetic run in fifty ended in another state."}, "notes": ["A learned potential took the relaxation's first steps, and DFT finished it. No distortion of lower symmetry was looked for, except any that an order of spins or orbitals brings, so the crystal may be unstable against one.", "The hull is built from a list of measured and predicted phases of these elements, in the same method. Most of those were relaxed by a learned potential and then loosely by DFT, which in a few left the potential's cell as it was.", "In our tests the cohesive energies of 22 transition metals missed by 0.4 eV per atom on average, and a compound carries its elements' errors in proportion.", "A label such as O1 counts that element's sites, in the structure's order.", "Our list of phases has no other structure of this formula, so none was compared.", "The relaxed crystal is itself among the listed phases, one from the Materials Project.", "In a wide-gap oxide of Ti, V, Nb, Ta, Mo or W, the gap in r²SCAN is typically 0 to 15% below the measured edge of absorption, by our tests."], "structure": {"cell": {"a": 8.811, "c": 22.519}, "sites": [["Zr", "6a", 0, 0, -0.0022], ["Nb", "6a", 0, 0, 0.2159], ["P", "18b", 0.0584, 0.3805, 0.2749], ["O", "18b", 0.0201, 0.1954, 0.5537], ["O", "18b", 0.0463, 0.2002, 0.2653], ["O", "18b", 0.1418, 0.458, 0.6182], ["O", "18b", 0.1755, 0.4663, 0.3299]], "relaxed_in": "r²SCAN", "before_relaxation": {"source": "a calculated one from the Materials Project", "space_group": "R3c", "cell": {"a": 8.902, "c": 22.795}, "sites": [["Zr", "6a", 0, 0, 0], ["Nb", "6a", 0, 0, 0.2153], ["P", "18b", 0.0532, 0.3798, 0.2751], ["O", "18b", 0.0239, 0.1992, 0.5544], ["O", "18b", 0.0382, 0.1988, 0.2652], ["O", "18b", 0.148, 0.461, 0.618], ["O", "18b", 0.17, 0.4666, 0.3299]]}}, "values": {"formation_energy_eV_per_atom": -2.798, "energy_above_hull_meV_per_atom": 0, "cohesive_energy_eV_per_atom": 6.11, "band_gap_eV": 3.56, "gap_is_direct": true, "least_direct_gap_eV": 3.56, "density_g_per_cm3": 3.09, "volume_Å3_per_atom": 14.84, "magnetic_order": "none", "dimensions_of_bonding": 3, "is_polar": true, "nearest_neighbours_Å": {"P–O": 1.51, "Nb–O": 1.95, "Zr–O": 2.05}, "neighbours": {"Zr": "6 O (3 at 2.05 and 3 at 2.07 Å) [ZrO₆ octahedron, angles 87 to 96°]", "Nb": "6 O (3 at 1.95 and 3 at 2.00 Å) [NbO₆ octahedron]", "P": "4 O (1 at 1.51, 1 at 1.52 and 2 at 1.55 Å)", "O1 and O3": "1 P at 1.51 to 1.52 Å and 1 Zr at 2.05 to 2.07 Å (P–O–Zr 158°)", "O2 and O4": "1 P at 1.55 Å and 1 Nb at 1.95 to 2.00 Å (P–O–Nb 152 to 155°)"}, "lowest_mixture_of_other_formulas": [{"formula": "ZrP2O7", "space_group": "P2_1/c", "share_of_atoms": 0.588, "formation_energy_eV_per_atom": -2.859, "structure_is_by_analogy": true}, {"formula": "NbO(PO4)", "space_group": "P2_1/c", "share_of_atoms": 0.412, "formation_energy_eV_per_atom": -2.694, "structure_is_from": "the Materials Project"}], "energy_above_that_mixture_meV_per_atom": -7}, "notes_on_the_results": {"notes": ["Through its 6 O, Zr shares corners with 6 P. Through its 6 O, Nb shares corners with 6 P. Through its 4 O, P shares corners with 2 Zr and 2 Nb.", "The formation energy is relative to ω-Zr (lower in r²SCAN than its usual form), bcc Nb, black P (measured enthalpies usually start from red P or else from white P, which lies higher) and O₂ molecules.", "No moments survive from a start with parallel spins.", "The band gap is direct, at the zone-boundary point k = (0, 0.5, 1). Here k is in the reciprocal axes of the conventional cell."]}, "run_times": {"relaxation_and_ground_state": ["The learned potential PET-MAD, first guess at the structure, which DFT may not use (34 atoms): 12 s on 4 vCPUs (Intel Xeon).", "r²SCAN single point (34 atoms, 25 k-points, spin-polarised): 32 s on 4 vCPUs (AMD EPYC).", "r²SCAN single point (34 atoms, 108 k-points): 20 s on 16 vCPUs (AMD EPYC).", "r²SCAN relaxation (34 atoms, 25 k-points, 6 steps): 22 s on 16 vCPUs (AMD EPYC).", "r²SCAN single point with band energies, 2 runs (34 atoms, 25 k-points): 20 s (bands at 18 k-points) and 24 s (bands at 36 k-points) on 16 vCPUs (AMD EPYC).", "Together these used 26 vCPU-minutes."]}}